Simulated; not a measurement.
{"formula": "CsIOF4", "space_group": "Pnma", "property": "spin–orbit splittings at the band edges", "method": {"name": "r²SCAN with spin–orbit coupling", "program": "dft", "known_error": "In our tests on 11 semiconductors with no atom heavier than tellurium, r²SCAN's split-off energies were typically 5% under the measured ones (in Carrier and Wei, arXiv:cond-mat/0403409), while its gaps are usually too narrow, and its spin splittings have had only one test against measurement (Sakano et al., arXiv:1205.3005)."}, "notes": ["The bands, and so the gap, were made self-consistent with spin–orbit coupling, with no atom moved.", "The crystal has an inversion, which with time reversal keeps every level twofold, so no band's spins are split.", "Coordinates of k are in the reciprocal axes of the conventional cell.", "The remaining notes are on the crystal's structure and ground state.", "The gap of a halide in r²SCAN is typically 25 to 35% too narrow, by our tests.", "With spin–orbit coupling a gap in r²SCAN is usually too narrow, so it needn't be nearer the real one than the gap without."], "structure": {"cell": {"a": 6.166, "b": 6.057, "c": 15.399}, "sites": [["Cs", "4c", 0.2147, 0.25, 0.102], ["I", "4c", 0.2278, 0.25, 0.8378], ["O", "4c", 0.4877, 0.25, 0.6012], ["F", "8d", 0.098, 0.0162, 0.7613], ["F", "8d", 0.1529, 0.5207, 0.4159]], "relaxed_in": "r²SCAN", "starting_structure": "a measured one from the Crystallography Open Database"}, "values": {"r²SCAN_gap_without_the_coupling_eV": 5.65, "r²SCAN_gap_with_the_coupling_eV": 5.49, "valence_top_at": "near k = (0, 0.46, 0.17)", "conduction_bottom_at": "near k = (0, 0.46, 0.17)", "valence_spin_splitting_meV": 0, "valence_spin_splitting_coefficient_α_eV_Å": 0, "conduction_spin_splitting_meV": 0, "conduction_spin_splitting_coefficient_α_eV_Å": 0}, "ground_state": {"method": "r²SCAN", "program": "dft", "energy_above_hull_meV_per_atom": 0, "magnetic_order": "none"}, "notes_on_the_results": {"notes": ["Without the coupling, neither edge is a threefold level that lies clear of the other bands, so no split-off energy is given."]}, "run_times": {"this_property": ["r²SCAN+SOC single point with band energies (28 atoms, 18 k-points, with a search for the band edges over many further k-points): 37 s on 16 vCPUs (AMD EPYC)."]}}